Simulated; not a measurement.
{"formula": "C14H16N4O3", "space_group": "P-1", "property": "refractive index and optical absorption", "method": {"name": "r²SCAN+rVV10 by independent particles, moved to HSE06's gap, without excitons, local fields, phonons or spin–orbit coupling", "program": "dft", "known_error": "In our tests on three crystals of molecules or rare-gas atoms the refractive index was 6 to 9% too high, partly because their relaxed cells are denser than the measured ones."}, "notes": ["Local fields, which are strong in a molecule or a molecular ion, would lower the index most along its bonds, and can halve the birefringence, though they hardly changed a carbonate's.", "The onsets rest on HSE06's gap, which is too narrow in such crystals, and leave out excitons, which lower a real edge and so take back much of that error, or reverse it. In our two tests, that gap lay 0.3 and 0.4 eV above the measured edge of absorption.", "Coordinates of k are in the reciprocal axes of the conventional cell.", "The remaining notes are on the crystal's structure and ground state.", "In a crystal of molecules, the gap in r²SCAN+rVV10 was typically 35 to 45% narrower than by G₀W₀ in our tests."], "values": {"refractive_index_at_long_wavelengths": 1.81, "electronic_permittivity": 3.26, "refractive_index_at_589_nm": 1.87, "refractive_index_at_589_nm_by_polarisation": {"at 13° from a": 1.56, "at 46° from c": 1.88, "at 31° from b": 2.14}, "birefringence_at_long_wavelengths": 0.478, "birefringence_at_589_nm": 0.58, "abbe_number": 15, "onset_of_direct_absorption_at_1_per_μm_eV": 3.36, "onset_above_band_gap_eV": 0.02, "onset_of_direct_absorption_at_10_per_μm_eV": 3.92, "direct_absorption_at_589_nm_per_μm": 0, "efficiency_of_an_ideal_solar_cell_0.5_μm_thick_by_direct_absorption_percent": 1.9}, "structure": {"cell": {"a": 6.795, "b": 9.956, "c": 10.382, "alpha": 104.43, "beta": 113.84, "gamma": 88.8}, "sites": [["C", "2i", 0.0024, 0.1569, 0.1861], ["C", "2i", 0.1151, 0.7292, 0.2132], ["C", "2i", 0.1602, 0.629, 0.303], ["C", "2i", 0.1597, 0.4904, 0.2394], ["C", "2i", 0.2103, 0.6758, 0.4566], ["C", "2i", 0.2116, 0.2458, 0.2373], ["C", "2i", 0.2461, 0.427, 0.4599], ["C", "2i", 0.2511, 0.5681, 0.5313], ["C", "2i", 0.3052, 0.5954, 0.6816], ["C", "2i", 0.3304, 0.3655, 0.6708], ["C", "2i", 0.358, 0.1184, 0.6726], ["C", "2i", 0.4089, 0.1519, 0.9211], ["C", "2i", 0.4286, 0.2965, 0.8999], ["C", "2i", 0.4649, 0.0568, 0.8025], ["H", "2i", 0.0337, 0.8486, 0.7219], ["H", "2i", 0.0188, 0.0512, 0.1315], ["H", "2i", 0.129, 0.8017, 0.8919], ["H", "2i", 0.1221, 0.454, 0.1238], ["H", "2i", 0.1671, 0.8627, 0.3922], ["H", "2i", 0.2456, 0.2509, 0.1446], ["H", "2i", 0.1893, 0.0765, 0.6074], ["H", "2i", 0.2432, 0.1248, 0.9029], ["H", "2i", 0.3464, 0.2052, 0.3136], ["H", "2i", 0.3157, 0.7025, 0.7435], ["H", "2i", 0.3237, 0.3685, 0.9322], ["H", "2i", 0.3602, 0.9365, 0.1639], ["H", "2i", 0.4058, 0.6542, 0.041], ["H", "2i", 0.4052, 0.9483, 0.7743], ["H", "2i", 0.4404, 0.1027, 0.5997], ["H", "2i", 0.4841, 0.8541, 0.9695], ["O", "2i", 0.0684, 0.6964, 0.0821], ["O", "2i", 0.1285, 0.8615, 0.2858], ["O", "2i", 0.2186, 0.8023, 0.5214], ["N", "2i", 0.2031, 0.3914, 0.3127], ["N", "2i", 0.2833, 0.3262, 0.5267], ["N", "2i", 0.346, 0.4993, 0.7527], ["N", "2i", 0.3675, 0.2671, 0.7419]], "relaxed_in": "r²SCAN+rVV10", "starting_structure": "a measured one from the Crystallography Open Database"}, "ground_state": {"method": "r²SCAN+rVV10", "program": "dft", "energy_above_hull_meV_per_atom": 162, "magnetic_order": "none"}, "notes_on_the_results": {"notes": ["Every transition is moved up by 0.83 eV, which makes the least direct gap 3.35 eV, as in HSE06. That is also its band gap, to within 0.02 eV.", "The transition across r²SCAN+rVV10's least direct gap, at the zone-boundary point k = (0, 0.5, 0), is weak: its Kane energy 2|p|²/m is 0.17 eV, as a mean over polarisations. The first transition at that point whose mean Kane energy is 1 eV or more lies 0.64 eV higher.", "Some polarisation reaches 1 per μm at 3.35 eV, and at 4.24 eV all of them do, a spread of 0.88 eV. The first polarisation lies at 16° from c and the last at 52° from a, 54° apart.", "Up to 10 eV, the mean ε₂, smoothed by 0.1 eV, has peaks of 5.7 at 4.4 eV, 1.3 at 5.0 eV, 2.0 at 5.8 eV and 1.4 at 8.3 eV.", "The remaining notes are on the crystal's structure and ground state.", "Its volume ends 8% smaller than in the measured structure from which it began. The calculation leaves out thermal and zero-point expansion."]}, "run_times": {"this_property": ["HSE06 single point with band energies (74 atoms, 16 k-points, bands at 4 k-points): 42 s on 32 vCPUs (Intel Xeon).", "r²SCAN+rVV10 single point with independent-particle optics (74 atoms, 36 k-points, 272 bands, k·p interpolation between the k-points): 54 s on 16 vCPUs (AMD EPYC).", "r²SCAN+rVV10 single point with independent-particle optics (74 atoms, 36 k-points, 1 k-point for the optics, 99 empty bands): 37 s on 16 vCPUs (Intel Xeon).", "Together these used 47 vCPU-minutes."]}}